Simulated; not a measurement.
{"material": "amorphous Si₆₃Ba₂₂Al₁₅ oxynitride with 19% N", "family": "silicate glasses and oxynitrides", "design": {"base": "Si", "second": "Al", "second_percent": 15, "third": "Ba", "third_percent": 22, "fourth": null, "fourth_percent": 0, "nitrogen": 19}, "nominal_atomic_percent": {"Al": 5.87, "Ba": 8.6, "N": 11.57, "O": 49.32, "Si": 24.64}, "method": "The learned potential PET-MAD-S 1.6 cooled 6 melts of about 103 atoms (starting temperature 4100 to 4500 K) at 90 to 99 K/ps, with its pressure corrected to DFT's, to 45% of their starting temperature, and then to 300 K in a few ps. r²SCAN+rVV10 then relaxed each glass's atoms and volume at 0 K. Springs kept the hot anions from pairing. So fast a quench leaves more disorder than a real glass has, and the composition may really crystallise or unmix. VASP then calculated the cells in r²SCAN+rVV10 at one k-point, without spin. A cell counts as relaxed if no force is over 0.15 eV/Å. A learned potential proposes how the ions follow a strain or a field, and directions in which it slides are pinned. That can leave one cell's modulus a fifth too high. The moduli are Voigt's averages, an upper bound. Neighbours are counted within 1.32 times the cation's usual distance to its three nearest anions, and their means are over the cations. The mean bond length averages each kind of bond's median. The formation energy is from the elements' crystals and molecules, whose runs had their own cutoff and k-meshes, with no correction. The electrons' responses are plain r²SCAN's. The spectrum is of independent electrons on a finer mesh, with the empty bands raised by HSE06's shift. Tauc's line is fitted where α is 30,000 to 200,000 per cm, and no gap is given where it ends well below the cells' lowest transitions. The index is at 633 nm, from ε∞ in a finite field, with that spectrum's dispersion.", "check_against_measurements": {"summary": "Against measurements on dense films and bulk glasses of oxides and oxynitrides, this method's mean error, and its root-mean-square error in a change, were: density 1% low and 5% (45 cases); Young's modulus 18% low and 21% (29 cases); index 1% high and 3% (34 cases); dielectric constant κ 3% low and 37% (76 cases); Tauc gap 13% low and 23% (31 cases, and 1 with no value). Over amorphous materials of all sorts, they were 1% high and 2% for 50 bond lengths, and 1% high and 13% for 53 coordination numbers. No formation energy or thermal conductivity was compared.", "properties": {"density": {"bar": "met", "least_change_taken_as_resolved": "12%"}, "Young's modulus": {"bar": "missed, with an error in a change of 21% (23% among films), against a bar of 11% and 64% for predicting no change", "least_change_taken_as_resolved": "26%"}, "refractive index": {"bar": "missed, with an error in a change of 4.1% among films, against a bar of 3.5% and 19% for predicting no change", "least_change_taken_as_resolved": "7%"}, "dielectric constant κ": {"bar": "missed, with an error in a change of 37% (45% among films), against a bar of 15% and 90% for predicting no change", "least_change_taken_as_resolved": "45%"}, "Tauc gap": {"bar": "missed, with an error in a change of 23%, against a bar of 9% and 39% for predicting no change", "least_change_taken_as_resolved": "26%"}, "mean bond length": {"bar": "missed, with an error in a change of 2.7% among films, against a bar of 2% and 22% for predicting no change", "least_change_taken_as_resolved": "4%"}, "mean coordination number": {"bar": "missed, with an error in a change of 13% (15% among films), against a bar of 10% and 69% for predicting no change", "least_change_taken_as_resolved": "17%"}}}, "density_g_per_cm3": {"mean": 3.38, "standard_error": 0.031, "cells": 6}, "youngs_modulus_gpa": {"mean": 74.802, "standard_error": 4.22, "cells": 6}, "refractive_index": {"mean": 1.668, "standard_error": 0.01, "cells": 4}, "static_dielectric_constant": {"mean": 8.4, "standard_error": 0.152, "cells": 4}, "tauc_gap_ev": {"mean": 5.195, "standard_error": 0.053, "cells": 4}, "mean_coordination": {"mean": 4.81, "standard_error": 0.027, "cells": 6}, "mean_bond_length_angstrom": {"mean": 2.1, "standard_error": 0.005, "cells": 6}, "formation_energy_ev_per_atom": {"mean": -2.723, "standard_error": 0.006, "cells": 6}, "reuss_lower_bound_on_youngs_modulus_gpa": 67.675, "neighbours": {"Al": {"N": {"number": 0.833, "median_distance_angstrom": 1.856}, "O": {"number": 3.222, "median_distance_angstrom": 1.755}}, "Ba": {"N": {"number": 1.208, "median_distance_angstrom": 2.901}, "O": {"number": 6.453, "median_distance_angstrom": 2.877}}, "N": {"Al": {"number": 0.417, "median_distance_angstrom": 1.856}, "Ba": {"number": 0.889, "median_distance_angstrom": 2.901}, "Si": {"number": 2.194, "median_distance_angstrom": 1.715}}, "O": {"Al": {"number": 0.38, "median_distance_angstrom": 1.755}, "Ba": {"number": 1.121, "median_distance_angstrom": 2.877}, "Si": {"number": 1.489, "median_distance_angstrom": 1.639}}, "Si": {"N": {"number": 1.033, "median_distance_angstrom": 1.715}, "O": {"number": 2.967, "median_distance_angstrom": 1.639}}}, "spectrum": {"note": "Near and below the gap it includes the defect states that so fast a quench leaves.", "photon_energy_ev": [4.2, 4.7, 5.2, 5.7, 6.2, 6.7, 7.2, 7.7, 8.2], "epsilon_2": [0.004, 0.008, 0.036, 0.118, 0.249, 0.496, 0.741, 1.075, 1.552]}, "notes_on_the_results": {"remarks": ["HSE06's highest filled and lowest empty levels at Γ, which may be a defect's, lie 3.45, 4.40, 4.12, 4.39 eV apart in the cells. It puts the six levels on each side of the gap 0.92 eV further apart, on average, than r²SCAN does.", "Tauc's line is fitted to the cells' mean r²SCAN spectrum of independent electrons, raised by that much, where α is 30,000 to 200,000 cm⁻¹. α first reaches 10,000 cm⁻¹ at 5.45 eV and 100,000 cm⁻¹ at 6.90 eV.", "The cells' own indices are 1.648, 1.692, 1.675, 1.658, and those cells' mean density is 3.376 g/cm³."]}, "run_times": ["melt and quench on the learned potential PET-MAD-S 1.6 (with VASP's single points, to correct its pressure), 6 runs (102 to 105 atoms): 5,887 to 6,393 s each on 4 vCPUs (AMD EPYC).", "r²SCAN+rVV10 relaxation in VASP, 6 runs (102 to 105 atoms): 306 to 1,103 s each on 16 vCPUs (AMD EPYC, Intel Xeon).", "r²SCAN response to a field in VASP, 4 runs (102 to 105 atoms): 1,110 to 2,342 s each on 16 vCPUs (AMD EPYC).", "r²SCAN+rVV10 force constants in VASP, 4 runs (102 to 105 atoms): 441 to 1,189 s each on 16 vCPUs (AMD EPYC).", "r²SCAN+rVV10 elastic constants in VASP, 6 runs (102 to 105 atoms): 687 to 1,644 s each on 16 vCPUs (AMD EPYC).", "HSE06 levels in VASP, 4 runs (102 to 105 atoms): 150 to 221 s each on 16 vCPUs (AMD EPYC).", "r²SCAN optical spectrum in VASP, 4 runs (102 to 105 atoms): 616 to 788 s each on 16 vCPUs (AMD EPYC)."]}